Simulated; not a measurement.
{"formula": "LiFe(PO4)(OH)", "space_group": "P-1", "property": "band gap", "method": {"name": "HSE06, without phonons or spin–orbit coupling", "program": "dft", "known_error": "In our tests on 44 magnetic insulators of 3d metals, HSE06 missed the measured gap, mostly an edge of absorption, by 0.7 eV on average, and was usually too wide."}, "notes": ["Whether the gap is direct is judged in the zone of the magnetic cell, which is twice as large as the crystal's primitive cell and folds its bands.", "Excitations within a partly filled d shell can absorb light far below this gap.", "The remaining notes are on the crystal's structure and ground state.", "r²SCAN+U can choose the wrong magnetic order, or give one to a crystal that really has none."], "values": {"band_gap_eV": 4.01, "gap_type": "direct", "least_direct_gap_eV": 4.01, "sizes_of_the_largest_moments_within_atomic_spheres_μB": {"Fe": 4.12}}, "structure": {"cell": {"a": 5.111, "b": 5.358, "c": 7.305, "alpha": 106.32, "beta": 109.22, "gamma": 97.92}, "sites": [["Li", "2i", 0.2532, 0.6068, 0.1747], ["Fe", "1a", 0, 0, 0], ["Fe", "1b", 0, 0, 0.5], ["H", "2i", 0.3574, 0.0675, 0.3451], ["P", "2i", 0.3239, 0.6357, 0.77], ["O", "2i", 0.1131, 0.6543, 0.8815], ["O", "2i", 0.1611, 0.9537, 0.2775], ["O", "2i", 0.2665, 0.7856, 0.6164], ["O", "2i", 0.314, 0.34, 0.665], ["O", "2i", 0.3674, 0.2448, 0.0667]], "relaxed_in": "r²SCAN+U (U = 2.5 eV on Fe)", "starting_structure": "a measured one from the Crystallography Open Database"}, "ground_state": {"method": "r²SCAN+U", "program": "dft", "energy_above_hull_meV_per_atom": 0, "band_gap_eV": 2.89, "magnetic_order": "antiferromagnetic"}, "run_times": {"this_property": ["HSE06 single point with band energies (36 atoms, 3×3×3 k-mesh, bands at 10 k-points, spin-polarised): 93 s on 16 vCPUs (AMD EPYC)."]}}